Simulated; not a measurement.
{"formula": "Ta2Pd9Cu", "space_group": "P4/mmm", "property": "Bader charges", "method": {"name": "r²SCAN, with Bader's analysis of the density", "program": "our DFT code", "known_error": "In our tests on over 100 crystals, our DFT code's and VASP's mean charges of an element differed by 0.01 e in the median, and by about 0.3 e at most, in perchlorates, where our DFT code's match a calculation with all the electrons."}, "notes": ["Sites are numbered by element in the order of the structure's list, and are given only where an element's atoms differ by 0.05 e or more.", "A Bader charge is not an oxidation state: in a salt it's usually smaller, and in an alloy it also counts how the atoms share the space.", "Our own script averages the atoms' charges, and gives any maximum of the density on a bond between two like atoms of a non-metal or metalloid to those atoms.", "Electrons between the atoms, as in an electride, count as an atom's unless the density has a maximum there.", "The values leave out spin–orbit coupling."], "values": {"mean_charges_e": {"Ta": 1.63, "Pd": -0.39, "Cu": 0.22}, "charges_of_unlike_sites_e": {"Pd1": -0.19, "Pd2": -0.47, "Pd3": -0.48, "Pd4": -0.35}, "mean_basin_volumes_Å3": {"Ta": 12.8, "Pd": 15.7, "Cu": 12.0}}, "structure": {"cell": {"a": 3.915, "c": 11.672}, "sites": [["Ta", "2g", 0, 0, 0.322], ["Pd", "1c", 0.5, 0.5, 0], ["Pd", "2e", 0, 0.5, 0.5], ["Pd", "2h", 0.5, 0.5, 0.3352], ["Pd", "4i", 0, 0.5, 0.1681], ["Cu", "1a", 0, 0, 0]], "relaxed_in": "r²SCAN", "starting_structure": "a calculated one from the Alexandria database"}, "ground_state": {"method": "r²SCAN", "program": "our DFT code", "energy_above_hull_meV_per_atom": 1, "magnetic_order": "none"}, "run_times": {"this_property": ["Our DFT code, r²SCAN single point with Bader charges (12 atoms, 486 k-points): 35 s on 4 vCPUs (AMD EPYC)."]}}